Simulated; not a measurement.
{"formula": "Rh8Ir2Pt", "space_group": "C2/m", "property": "optical response and colour of a metal", "method": {"name": "r²SCAN", "program": "dft", "known_error": "In our tests on 21 metals, its reflectance near 633 nm missed the measured one by 4 percentage points in the median, but by 19 to 28 in copper, TiN and AuAl₂, and in an earlier test by 38 in VN."}, "notes": ["The spectrum is that of independent particles, without local fields or spin–orbit coupling. The free electrons' damping isn't calculated, but taken as 0.1 eV. The transitions between bands are smeared by 0.1 eV, and their lifetimes, which would smooth peaks and dips, are left out.", "A reflectance is a flat surface's at normal incidence, and the colour is that of its mirror reflection in daylight. They and ε are means over polarisations. The film is free-standing and has that mean ε, and the sunlight is AM1.5G. The sphere is far smaller than the wavelength, and a value for a range is a mean over photon energy.", "The lowest plasmon is taken as the first energy at which ε₁ rises through zero with an ε₂ under 2, or under 5 if that zero is sharp. The strongest peak of energy loss can lie far higher. Over 8 eV ε₁ often grazes zero, so the plasmon can be many eV wide, and another zero could have counted. Its energy hasn't been tested against measurement."], "values": {"unscreened_plasma_energy_of_free_electrons_eV": 7.56, "least_unscreened_plasma_energy_over_polarisations_eV": 7.43, "polarisation_of_plasmon_and_onset": "none, as they are those of the mean ε", "lowest_plasmon_eV": 8.88, "interband_onset_eV": null, "reflectance_percent": {"450 nm": 78, "550 nm": 82, "633 nm": 81, "650 nm": 81}, "permittivity_at_633_nm": {"ε1": -36, "ε2": 34}, "interband_ε2": {"0.5 eV": 177, "0.75 eV": 82, "1 eV": 60, "1.25 eV": 52, "1.5 eV": 46, "2 eV": 32, "3 eV": 15, "5 eV": 3.9}, "plasmonic_quality_−ε1/ε2_at_633_nm": 1.1, "colour_CIELAB": {"L*": 92, "a*": -1, "b*": 3, "C*": 3}, "sunlight_absorbed_by_an_opaque_piece_percent": 17, "daylight_through_a_10_nm_film_percent": 10, "width_of_hyperbolic_range_eV": 0.0, "absorption_of_a_small_sphere_in_water_um2_per_um3": {"400 to 700 nm": 6.4, "700 to 1350 nm": 1.5}, "mean_interband_ε2_from_800_to_2500_nm": 72}, "structure": {"cell": {"a": 13.781, "b": 3.816, "c": 6.041, "beta": 105.16}, "sites": [["Rh", "4i", 0.0921, 0, 0.4591], ["Rh", "4i", 0.1832, 0, 0.9096], ["Rh", "4i", 0.362, 0, 0.8126], ["Rh", "4i", 0.4527, 0, 0.2745], ["Ir", "4i", 0.2719, 0, 0.3637], ["Pt", "2a", 0, 0, 0]], "relaxed_in": "r²SCAN", "starting_structure": "a calculated one from the Alexandria database"}, "ground_state": {"method": "r²SCAN", "program": "dft", "energy_above_hull_meV_per_atom": 1, "magnetic_order": "none"}, "notes_on_the_results": {"notes": ["The free electrons' plasma energy is 7.56 eV (7.7 perpendicular to the ab plane, 7.6 along a and 7.4 along b). With the transitions between bands, the lowest plasmon lies at 8.88 eV, where the mean ε₁ rises through zero and ε₂, with the free electrons' part, is 1.8.", "The mean ε₂ of the transitions between bands is already over 1 at 0.3 eV, the lowest energy that is looked at, so no onset is given. A clear window, in which it stays under 1 just above the plasmon, is looked for only where the plasmon lies under 5 eV.", "The absorption of a small sphere of it in water has no strong, clear peak between 0.5 and 5 eV, but rises to 83 μm² per μm³ by 5 eV. The sphere's plasmon needs ε₁ near −3.5 and a small ε₂."]}, "run_times": {"this_property": ["r²SCAN single point with independent-particle optics (11 atoms, 432 k-points, 200 bands, k·p interpolation between the k-points): 2.1 min on 16 vCPUs (Intel Xeon)."]}}